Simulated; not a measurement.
{"formula": "MoCoB", "space_group": "Pnma", "property": "dilute substitutional solute", "of": {"solute": "Mn"}, "method": {"name": "r²SCAN supercell, relaxed in a fixed cell and corrected for its strain", "program": "dft", "known_error": "In pure non-magnetic metals, plain r²SCAN missed 22 measured heats of solution by 0.13 eV on average and up to 0.5, 32 changes of volume by 0.6 Å³ and up to 3.8, with transition metals' the worst, and 18 bindings with a vacancy by 0.07 eV and up to 0.2, and all three heats at saturation were 0.3 to 0.7 eV too high; no compound was checked."}, "notes": ["One atom of Mn took the place of one of Mo or Co or B in a supercell of 72 atoms that repeats every 9.3 Å, and the atoms were relaxed in the fixed cell. Each of three unlike sites was calculated.", "The remaining notes are on the crystal's structure and ground state.", "r²SCAN puts the magnetic metals Cr, Fe and Co too low in energy beside many of their compounds, so one that has been made can seem unstable, most of all where that element is among its competing phases."], "structure": {"cell": {"a": 5.708, "b": 3.223, "c": 6.565}, "sites": [["Mo", "4c", 0.027, 0.25, 0.174], ["Co", "4c", 0.143, 0.25, 0.5577], ["B", "4c", 0.2732, 0.25, 0.8755]], "relaxed_in": "r²SCAN", "starting_structure": "a measured one from the Crystallography Open Database"}, "values": {"replaces": "Mo", "heat_of_solution_from_its_element_eV": 0.18, "chemical_potential_of_the_replaced_atom_for_that_heat_from_its_element_eV": -0.58, "heat_of_solution_at_saturation_eV": 0.73, "change_of_volume_Å3_per_solute_atom": -1.9, "solute_moment_μB": 2.9}, "ground_state": {"method": "r²SCAN", "program": "dft", "energy_above_hull_meV_per_atom": 5, "magnetic_order": "none"}, "notes_on_the_results": {"notes": ["Its heat of solution on Mo is 0.18 eV, counted from antiferromagnetic δ-Mn (space group Im-3m, lower in r²SCAN than its usual form). That is for the growth of the host that favours the solute most, with a chemical potential, counted from the element at 0 K, of −0.58 eV for Mo, in equilibrium with elemental Co, solid Mo₂CoB₂ from the Materials Project and solid CoB from the Materials Project. The heat would be 0.35 eV on Co and 2.33 eV on B, in the growth that favours each. So those differences needn't be site preferences. The Mn prefers the site of Mo to that of Co by 0.17 eV where the host is grown poorest in Mo or Co, and the site of Co to that of Mo by 0.41 eV where it is poorest in B. At saturation the heat on Mo is 0.73 eV, with chemical potentials, counted from the elements at 0 K, of −0.45 eV for Mn and −0.48 eV for Mo, in equilibrium with elemental Co, solid Mo₂CoB₂ from the Materials Project and solid MnCoB from Alexandria. That heat depends on how stable solid MnCoB really is, for which only a predicted structure was used. The higher the heat at saturation, the less dissolves.", "With the Mn on Mo, relaxing moves the nearest atoms: 5 B by 0.01 Å inwards; 6 Co by 0.03 Å inwards on average; 2 Mo by under 0.01 Å. The Mn ends 0.02 Å off the site, and as nearest neighbours has 5 B at 2.35 to 2.43 Å, 6 Co at 2.53 to 2.63 Å and 2 Mo at 2.83 Å. By the cell's stress and the host's bulk modulus, each atom of Mn would shrink the crystal by 1.9 Å³, or 18% of a mean atom's volume. The Mn has a moment of 2.90 μB. A real solute's may fluctuate or be screened, which this calculation can't show, and its size and heat depend on it. The cell has a net moment of 1.37 μB, along the solute's. The host's largest moments, up to 0.33 μB, are on 2 Co at 2.6 Å from the solute's site.", "On Co the Mn would change the volume by +1.9 Å³, has a moment of 1.92 μB, and has 4 B at 2.12 to 2.25 Å and 2 Co at 2.41 Å. On B it would change the volume by +7.1 Å³, has next to no moment, and has 4 Co at 2.18 to 2.29 Å and 5 Mo at 2.34 to 2.52 Å.", "No site between the atoms was calculated. Each cell was relaxed again after the Mn had been pushed 0.3 Å off its place, so that no symmetry could hold it. That gained no more than 0.02 eV. A lower form may still have been missed. Zero-point motion and the entropy of vibrations are left out."]}, "run_times": {"this_property": ["Choice of a supercell: 2 s on 16 vCPUs (AMD EPYC).", "r²SCAN single point, 9 runs: from 48 s (12 atoms, 1,470 k-points) to 15 min (72 atoms, 245 k-points, spin-polarised) on 16 vCPUs (AMD EPYC), summing to 45 min.", "r²SCAN relaxation in a fixed cell, 12 runs (72 atoms, 24 k-points): from 59 s (4 steps) to 5.5 min (spin-polarised, 8 steps) on 16 vCPUs (AMD EPYC), summing to 28 min.", "Together these used 20 vCPU-hours.", "Its runs, timed or not, include those on the perfect crystal, but not any shared ones behind its elements' energies and its competing phases."]}}